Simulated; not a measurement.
{"formula": "BaYAgS3", "space_group": "P2_1/m", "property": "large polarons", "method": {"name": "r²SCAN+rVV10, by Fröhlich's model and Feynman's solution of it, from the band masses, the Born charges and the vibrations at Γ, with the response to a field in r²SCAN", "program": "dft", "known_error": "In our tests on six simple semiconductors and halides, the electrons' coupling lay within 20% of the value that follows from measurements in five (listed by Devreese, arXiv:cond-mat/0004497) and was half of it in CuCl (whose measured phonon we took from memory), and holes, edges of d or f bands and compounds of Pb, Bi or Po weren't tested."}, "notes": ["Masses are in electron masses, at the polar phonons' energy from each band edge, and α is the Fröhlich coupling. The model leaves out short-range forces, which can trap a carrier whatever its α.", "Here k is in the reciprocal vectors of the cell that is given.", "The remaining notes are on the crystal's structure and ground state.", "r²SCAN+rVV10 puts Cu's and Ag's filled d levels too high, so such a compound's gap is typically 0.6 to 1.1 eV too narrow, and can close."], "caution": "Some of these results are doubtful; see the notes after them.", "values": {"electron_frohlich_coupling": 1.54, "electron_polaron_binding_meV": 52, "electron_polaron_mass_m_e": 0.67, "hole_frohlich_coupling": 2.44, "hole_polaron_binding_meV": 83, "hole_polaron_mass_m_e": 2.1, "mean_longitudinal_polar_phonon_meV": 33}, "structure": {"cell": {"a": 8.343, "b": 4.09, "c": 9.112, "beta": 106.06}, "sites": [["Ag", "2e", 0.0909, 0.25, 0.0912], ["Ba", "2e", 0.2081, 0.25, 0.7468], ["Y", "2e", 0.6768, 0.25, 0.6582], ["S", "2e", 0.1078, 0.25, 0.3718], ["S", "2e", 0.5486, 0.25, 0.3469], ["S", "2e", 0.7505, 0.25, 0.9719]], "relaxed_in": "r²SCAN+rVV10", "starting_structure": "a calculated one from the Open Quantum Materials Database"}, "ground_state": {"method": "r²SCAN+rVV10", "program": "dft", "energy_above_hull_meV_per_atom": 15, "magnetic_order": "none"}, "notes_on_the_results": {"notes": ["ε∞ is 5.63 and ε₀ is 13.4, and 1/ε∞ − 1/ε₀, as a mean over directions, is 0.103. The longitudinal polar modes that screen most lie between 24 and 38 meV.", "Electrons, at the zone-boundary point k = (0, 0, 0.5): the conductivity mass is 0.48, and α uses ⟨√m⟩² = 0.54. Summed over the polar modes, α is 1.54, and with a mean phonon of 33 meV the length √(ħ/2mω) is 14.6 Å. The polaron is bound by 52.0 meV, and its mass is 0.67. With the band's anisotropy, the coupling adds to the polaron's mass, to first order, as α = 1.77 would in a round band. By direction and band, the masses run from about 0.32 to 1.8 or more, so one mass stands for them only roughly.", "Holes, at Γ: the conductivity mass is 1.0, and α uses ⟨√m⟩² = 1.3. Summed over the polar modes, α is 2.44, and with a mean phonon of 33 meV the length √(ħ/2mω) is 9.4 Å. The polaron is bound by 82.5 meV, and its mass is 2.1. With the band's anisotropy, the coupling adds to the polaron's mass, to first order, as α = 3.41 would in a round band. By direction and band, the masses run from about 0.38 to 6.2 or more, so one mass stands for them only roughly. The band is no ellipsoid, and by a rough estimate its warping could change the polaron's mass by a tenth to a fifth.", "Each band within 0.12 eV of an edge is calculated out to 0.4 Å⁻¹ from it, and interpolated smoothly between the calculated directions. The conductivity mass is from the carriers' mean squared speed in those bands, by Boltzmann's weights. Their kT is set to two fifths of the phonons' energy, so that a parabolic band's current would be carried at that energy.", "For the coupling and the range of masses, a band is taken as a parabola in each direction, which understates α and the polaron's mass where it flattens further out. Where it doesn't reach the phonons' energy, the parabola is fitted where it comes nearest to that, and is rough. In the coupling, a split-off band counts by its Boltzmann factor at 300 K, or is left out if it's over 0.04 eV away and flat in some direction. A polaron's mass is the conductivity mass times the factor that Feynman's whole solution gives for the ellipsoid that best fits its band.", "With so narrow a calculated gap, ε∞ and a light band's mass can be far off, and the polarons' values with them.", "The remaining notes are on the crystal's structure and ground state.", "The crystal lies 15 meV per atom above another structure of this formula, one from OQMD in space group Cmcm."]}, "run_times": {"this_property": ["r²SCAN+rVV10 finite-difference Γ-point phonons with their ground state (12 atoms, 80 k-points): 62 s on 16 vCPUs (AMD EPYC).", "r²SCAN DFPT permittivity and Born charges with their ground state (12 atoms, 80 k-points, further k-points of its own for the field's response): 32 s on 16 vCPUs (AMD EPYC).", "r²SCAN+rVV10 single point with band energies, 2 runs (12 atoms, 36 k-points, bands at 105 k-points): 8 to 9 s each on 16 vCPUs (AMD EPYC).", "Together these used 30 vCPU-minutes."]}}